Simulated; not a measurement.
{"formula": "LiAsSe2", "space_group": "Cc", "property": "phonon spectrum", "method": {"name": "harmonic phonons by finite displacements in r²SCAN", "program": "The DFT code for the forces and phonopy 4.13 for the dynamical matrices, with our own scripts for the force constants, their interpolation and the sums", "known_error": "In our tests of r²SCAN on insulators without moments, the highest optical frequency at Γ, without any longitudinal shift, was typically 1.3% from the measured one (91 crystals) and the entropy at 298 K 1.2% (62), with nine in ten within about 6 and 4%, but one soft polar mode was 30% too low. Those tests had phonopy's usual interpolation, and not this one, which hasn't been tested against measurement. It's least sure for the softest sound waves, which it can make too stiff or too soft, and so for the displacements, above all in layers, chains or molecules."}, "notes": ["The force constants are from frozen waves at 6 distinct wavevectors, on a superlattice that is at least 11 Å across.", "The LO–TO splitting is from Born charges and ε∞ found by perturbation theory with r²SCAN.", "The optical frequencies at Γ are without the shift of the longitudinal modes.", "The sums over the modes are given whether or not the crystal survives to each temperature, and leave out anharmonicity and thermal expansion.", "An instability between the calculated wavevectors could be missed, as could a weak one to a uniform strain.", "The Debye temperature is that of a Debye spectrum with the same mean frequency, and can lie far from the usual one, which rests on the sound waves.", "Wavevectors q are in the reciprocal axes of the conventional cell."], "caution": "The crystal's structure or ground state is in some doubt; see the notes after the results.", "structure": {"cell": {"a": 12.48, "b": 5.612, "c": 5.637, "beta": 112.72}, "sites": [["Li", "4a", 0, 0.2323, 0], ["As", "4a", 0.2155, 0.283, 0.6711], ["Se", "4a", 0.0136, 0.2634, 0.5193], ["Se", "4a", 0.2574, 0.2869, 0.2768]], "relaxed_in": "r²SCAN", "starting_structure": "a measured one from the Crystallography Open Database"}, "values": {"has_imaginary_modes": false, "highest_frequency_cm-1": 312, "optical_frequencies_at_gamma_cm-1": [63, 75, 78, 82, 96, 98, 108, 135, 136, 171, 175, 180, 185, 191, 196, 197, 203, 203, 233, 272, 282], "highest_longitudinal_frequency_at_gamma_cm-1": 300, "frequencies_at_zone_boundary_cm-1": {"q = (1, 0, 0)": [31, 35, 57, 63, 66, 72, 79, 90, 101, 102, 135, 135, 171, 174, 178, 185, 194, 195, 198, 205, 211, 245, 267, 302], "q = (1/2, 1/2, 0)": [36, 49, 65, 70, 75, 79, 90, 92, 104, 115, 131, 135, 177, 183, 188, 190, 192, 197, 211, 218, 236, 240, 285, 289], "q = (0, 0, 1/2)": [49, 49, 57, 57, 78, 78, 91, 91, 104, 104, 131, 131, 178, 178, 189, 189, 198, 198, 220, 220, 238, 238, 284, 284], "q = (1, 0, 1/2)": [52, 52, 60, 60, 78, 78, 87, 87, 105, 105, 130, 130, 182, 182, 186, 186, 195, 195, 217, 217, 241, 241, 287, 287], "q = (1/2, 1/2, 1/2)": [53, 61, 64, 67, 81, 86, 90, 90, 106, 109, 133, 140, 179, 185, 188, 193, 196, 201, 224, 229, 235, 265, 297, 312]}, "dispersion_cm-1": {"(ζ, 0, 0)": {"ζ = 0": [0, 0, 0, 63, 75, 78, 82, 96, 98, 108, 135, 136, 172, 176, 180, 185, 192, 197, 198, 203, 231, 233, 272, 300], "ζ = 1/4*": [12, 13, 24, 62, 74, 78, 81, 96, 99, 108, 135, 136, 172, 175, 180, 185, 192, 197, 197, 203, 230, 233, 271, 301], "ζ = 1/2*": [22, 24, 44, 61, 71, 76, 80, 94, 100, 106, 135, 136, 171, 175, 179, 185, 193, 196, 197, 204, 222, 238, 269, 301], "ζ = 3/4*": [29, 32, 58, 58, 68, 73, 79, 91, 100, 103, 135, 135, 171, 174, 178, 185, 194, 195, 198, 205, 214, 243, 268, 302], "ζ = 1": [31, 35, 57, 63, 66, 72, 79, 90, 101, 102, 135, 135, 171, 174, 178, 185, 194, 195, 198, 205, 211, 245, 267, 302]}, "(0, ζ, 0)": {"ζ = 0": [0, 0, 0, 63, 75, 78, 82, 97, 98, 109, 136, 136, 171, 175, 185, 187, 191, 196, 199, 203, 232, 242, 273, 282], "ζ = 1/4*": [24, 26, 45, 67, 77, 80, 86, 96, 102, 111, 134, 138, 173, 182, 185, 188, 192, 200, 203, 206, 237, 241, 279, 283], "ζ = 1/2*": [36, 46, 66, 67, 75, 80, 89, 93, 104, 116, 132, 137, 177, 183, 188, 191, 192, 200, 211, 212, 229, 250, 281, 292], "ζ = 3/4*": [38, 49, 58, 61, 70, 80, 84, 90, 99, 112, 133, 137, 174, 181, 183, 188, 192, 199, 203, 211, 214, 250, 271, 299], "ζ = 1": [31, 35, 57, 63, 66, 72, 79, 90, 101, 102, 135, 135, 171, 174, 178, 185, 194, 195, 198, 205, 211, 245, 267, 302]}, "(0, 0, ζ)": {"ζ = 0": [0, 0, 0, 63, 75, 78, 82, 96, 99, 108, 135, 136, 171, 180, 185, 187, 191, 197, 200, 203, 233, 239, 272, 283], "ζ = 1/8*": [15, 15, 25, 64, 73, 81, 81, 95, 99, 109, 135, 136, 171, 180, 185, 190, 192, 197, 201, 205, 235, 239, 273, 283], "ζ = 1/4*": [29, 30, 47, 66, 70, 78, 86, 93, 98, 109, 134, 135, 173, 180, 185, 191, 195, 198, 207, 211, 237, 238, 276, 285], "ζ = 3/8*": [41, 43, 56, 64, 73, 78, 89, 93, 100, 107, 132, 133, 176, 179, 187, 191, 197, 199, 215, 218, 238, 239, 281, 286], "ζ = 1/2": [49, 49, 57, 57, 78, 78, 91, 91, 104, 104, 131, 131, 178, 178, 189, 189, 198, 198, 220, 220, 238, 238, 284, 284]}}, "density_of_states": {"bin_width_cm-1": 20, "percent_of_modes": [0, 3, 8, 13, 11, 7, 8, 0, 5, 20, 7, 6, 4, 2, 6, 1]}, "mean_frequency_cm-1": 152, "mean_frequency_by_element_cm-1": {"Li": 200, "As": 162, "Se": 122}, "debye_temperature_of_the_mean_frequency_K": 291, "widest_gap_cm-1": 30, "branch_groups": [{"branches": 10, "range_cm-1": [0, 116], "kinetic_energy_percent": {"Se": 75, "As": 24}}, {"branches": 2, "range_cm-1": [126, 140], "kinetic_energy_percent": {"Se": 71, "As": 21}}, {"branches": 12, "range_cm-1": [170, 312], "kinetic_energy_percent": {"Li": 47, "As": 27, "Se": 26}}], "zero_point_energy_meV_per_atom": 28.2, "vibrational_free_energy_meV_per_atom": {"50 K": 27, "100 K": 22, "200 K": 0, "298 K": -33, "600 K": -179, "1000 K": -431}, "vibrational_entropy_J_per_K_mol_atoms": {"50 K": 5.2, "100 K": 14.1, "200 K": 27.9, "298 K": 37.1, "600 K": 54.0, "1000 K": 66.7}, "isochoric_heat_capacity_J_per_K_mol_atoms": {"50 K": 8.9, "100 K": 16.8, "200 K": 22.2, "298 K": 23.6, "600 K": 24.6, "1000 K": 24.8}, "isochoric_specific_heat_at_298_K_J_per_g_K": 0.394, "mean_on_site_force_constant_N_per_m": {"Li": 17, "As": 146, "Se": 92}, "rms_displacement_along_one_axis_at_298_K_Å": {"Li": 0.191, "As": 0.118, "Se": 0.126}, "rms_displacement_along_one_axis_at_0_K_Å": {"Li": 0.114, "As": 0.046, "Se": 0.049}, "rms_displacement_by_axis_at_298_K_Å": {"Li": {"a": 0.185, "b": 0.192, "c": 0.198}, "As": {"a": 0.123, "b": 0.115, "c": 0.115}, "Se": {"a": 0.123, "b": 0.127, "c": 0.125}}}, "ground_state": {"method": "r²SCAN", "program": "dft", "energy_above_hull_meV_per_atom": 0, "magnetic_order": "none"}, "notes_on_the_results": {"notes": ["For the interpolation, each force constant, apart from the dipoles' part, which is summed by Ewald's method, is shared among its pair's periodic images, with weights that fall as the seventh power of their distance, and the shares are then adjusted to meet Born and Huang's conditions of rotational invariance and zero stress. That leaves the modes at the superlattice's own wavevectors as they were calculated.", "The zone's boundary is listed only where a wave doubles the cell. The softest mode there has 67% of its kinetic energy on Se and 30% on As, and moves the atoms mostly along b. Se moves furthest.", "The dispersion's lines are in the reciprocal axes of the conventional cell, and run from Γ up to the wave that doubles the primitive cell. A point with * is interpolated, which is least sure for the lowest branches, and can make a real mode imaginary, or an imaginary one real. At ζ = 0 the longitudinal modes have their shift for that direction.", "The remaining notes are on the crystal's structure and ground state.", "Learned potentials relaxed some other structures of this formula and put them higher, and DFT didn't calculate them, so one may still be lower.", "At its size, the gap in r²SCAN is typically 20 to 40% too narrow, by our tests, and can be under half the real one."]}, "run_times": {"this_property": ["r²SCAN single point, 25 runs (8 atoms, 128 k-points): 22 to 31 s each on 4 vCPUs (AMD EPYC), summing to 11 min.", "r²SCAN single point, 86 runs (16 atoms, 64 k-points): 11 to 19 s each on 16 vCPUs (AMD EPYC), summing to 21 min.", "r²SCAN DFPT permittivity and Born charges with their ground state (8 atoms, 128 k-points, 432-point k-mesh for the density and further k-points of its own for the field's response): 2.6 min on 16 vCPUs (AMD EPYC).", "phonopy, phonon spectrum and thermal properties from given force constants (8 atoms): 3 s on 4 vCPUs (Intel Xeon).", "phonopy, phonon spectrum and thermal properties from given force constants (8 atoms): 21 s on 1 vCPU (Intel Xeon).", "phonopy, phonon density of states from given force constants (8 atoms): 9 s on 1 vCPU (Intel Xeon).", "phonopy, phonon dispersion from given force constants (8 atoms): 1 s on 1 vCPU (Intel Xeon).", "Together these used 7.1 vCPU-hours."]}}